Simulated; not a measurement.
{"formula": "C16H20F12O4", "space_group": "P-1", "property": "refractive index and optical absorption", "method": {"name": "r²SCAN+rVV10 by independent particles, moved to HSE06's gap, without excitons, local fields, phonons or spin–orbit coupling", "program": "dft", "known_error": "In our tests on three crystals of molecules or rare-gas atoms the refractive index was 6 to 9% too high, partly because their relaxed cells are denser than the measured ones."}, "notes": ["The onsets rest on HSE06's gap, which is too narrow in such crystals, and leave out excitons, which lower a real edge and so take back much of that error, or reverse it. In our two tests, that gap lay 0.3 and 0.4 eV above the measured edge of absorption.", "The remaining notes are on the crystal's structure and ground state.", "In a crystal of molecules, the gap in r²SCAN+rVV10 was typically 35 to 45% narrower than by G₀W₀ in our tests."], "values": {"refractive_index_at_long_wavelengths": 1.5, "electronic_permittivity": 2.24, "refractive_index_at_589_nm": 1.5, "refractive_index_at_589_nm_by_polarisation": {"at 47° from c": 1.49, "at 32° from b": 1.5, "at 38° from a": 1.52}, "birefringence_at_long_wavelengths": 0.033, "birefringence_at_589_nm": 0.034, "abbe_number": 89, "onset_of_direct_absorption_at_1_per_μm_eV": 8.29, "onset_above_band_gap_eV": 0.21, "onset_of_direct_absorption_at_10_per_μm_eV": 8.63, "direct_absorption_at_589_nm_per_μm": 0, "efficiency_of_an_ideal_solar_cell_0.5_μm_thick_by_direct_absorption_percent": 0.0}, "structure": {"cell": {"a": 5.399, "b": 9.457, "c": 9.636, "alpha": 99.64, "beta": 104.06, "gamma": 93.23}, "sites": [["C", "2i", 0.0462, 0.4346, 0.3046], ["C", "2i", 0.0624, 0.3736, 0.1476], ["C", "2i", 0.128, 0.215, 0.1373], ["C", "2i", 0.2313, 0.6156, 0.0906], ["C", "2i", 0.2753, 0.4602, 0.1088], ["C", "2i", 0.3118, 0.142, 0.5474], ["C", "2i", 0.3204, 0.0844, 0.6867], ["C", "2i", 0.4452, 0.8513, 0.1927], ["H", "2i", 0.0694, 0.6557, 0.129], ["H", "2i", 0.1535, 0.0863, 0.4579], ["H", "2i", 0.1487, 0.1075, 0.7243], ["H", "2i", 0.2695, 0.8736, 0.227], ["H", "2i", 0.2877, 0.2566, 0.563], ["H", "2i", 0.3127, 0.4024, 0.0094], ["H", "2i", 0.322, 0.9673, 0.6684], ["H", "2i", 0.438, 0.8934, 0.0927], ["H", "2i", 0.4505, 0.4641, 0.1947], ["H", "2i", 0.4899, 0.1282, 0.5142], ["O", "2i", 0.1888, 0.627, 0.9381], ["O", "2i", 0.4573, 0.6982, 0.1654], ["F", "2i", 0.0241, 0.4308, 0.6866], ["F", "2i", 0.0481, 0.87, 0.8307], ["F", "2i", 0.1272, 0.6438, 0.6538], ["F", "2i", 0.1357, 0.161, -0.0001], ["F", "2i", 0.2729, 0.4405, 0.4011], ["F", "2i", 0.3571, 0.203, 0.2248]], "relaxed_in": "r²SCAN+rVV10", "starting_structure": "a measured one from the Crystallography Open Database"}, "ground_state": {"method": "r²SCAN+rVV10", "program": "dft", "energy_above_hull_meV_per_atom": 273, "magnetic_order": "none"}, "notes_on_the_results": {"notes": ["Every transition is moved up by 1.25 eV, which makes the least direct gap 8.09 eV, as in HSE06. That is also its band gap.", "The transition across r²SCAN+rVV10's least direct gap, at Γ, is weak: its Kane energy 2|p|²/m is 0.06 eV, as a mean over polarisations. The first transition at that point whose mean Kane energy is 1 eV or more lies 2.49 eV higher.", "Some polarisation reaches 1 per μm at 8.22 eV, and at 8.58 eV all of them do, a spread of 0.36 eV. The first polarisation lies at 35° from a and the last at 34° from c, 64° apart.", "Up to 15 eV, the mean ε₂, smoothed by 0.1 eV, has peaks of 0.32 at 8.7 eV, 0.71 at 9.6 eV and 3.0 at 13.7 eV.", "The remaining notes are on the crystal's structure and ground state.", "Its volume ends 7% smaller than in the measured structure from which it began. The calculation leaves out thermal and zero-point expansion."]}, "run_times": {"this_property": ["HSE06 single point with band energies (52 atoms, 12 k-points, bands at 4 k-points): 41 s on 16 vCPUs (Intel Xeon).", "r²SCAN+rVV10 single point with independent-particle optics (52 atoms, 48 k-points, 229 bands, k·p interpolation between the k-points): 51 s on 16 vCPUs (Intel Xeon).", "r²SCAN+rVV10 single point with independent-particle optics (52 atoms, 48 k-points, 1 k-point for the optics, 93 empty bands): 35 s on 16 vCPUs (Intel Xeon).", "Together these used 34 vCPU-minutes."]}}